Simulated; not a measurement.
{"formula": "TeF6", "space_group": "Pnma", "property": "effective masses", "method": {"name": "r²SCAN+rVV10 without spin–orbit coupling or phonons, as the bare bands' conductivity masses, averaged over each edge's carriers at 300 K", "program": "The DFT code and BoltzTraP2 26.3.1"}, "notes": ["A carrier's mass is the harmonic mean over directions.", "The distance to the next band is the least at one k-point, among the states within 0.1 eV of the edge.", "The remaining notes are on the crystal's structure and ground state.", "In a crystal of molecules, the gap in r²SCAN+rVV10 was typically 35 to 45% narrower than by G₀W₀ in our tests."], "caution": "Some of these results are doubtful; see the notes after them.", "values": {"electron_mass_mₑ": 1.1, "electron_masses_by_direction_mₑ": {"along b": 1.1, "along a": 1.1, "along c": 1.1}, "electron_density_of_states_mass_mₑ": 1.1, "effective_density_of_conduction_states_at_300_K_per_cm3": 2.9e+19, "conduction_bottom_at": "Γ", "distance_to_the_next_conduction_band_eV": 0.5, "hole_mass_mₑ": 13, "hole_masses_by_direction_mₑ": {"along b": 7.7, "along c": 17, "along a": 25}, "hole_density_of_states_mass_mₑ": 13, "effective_density_of_valence_states_at_300_K_per_cm3": 1.2e+21, "valence_top_at": "Γ", "distance_to_the_next_valence_band_eV": 0.0}, "structure": {"cell": {"a": 9.298, "b": 8.451, "c": 4.897}, "sites": [["Te", "4c", 0.1268, 0.25, 0.0902], ["F", "4c", 0.0084, 0.25, 0.7903], ["F", "4c", 0.2445, 0.25, 0.3916], ["F", "8d", 0.0152, 0.0964, 0.2496], ["F", "8d", 0.239, 0.0967, 0.9325]], "relaxed_in": "r²SCAN+rVV10", "starting_structure": "a calculated one from the Materials Project"}, "ground_state": {"method": "r²SCAN+rVV10", "program": "dft", "energy_above_hull_meV_per_atom": 0, "magnetic_order": "none"}, "notes_on_the_results": {"on_the_method": {"known_error": "We have no test on crystals of molecules or on bands as narrow as its holes', whose masses depend strongly on the functional, and whose real carriers often hop as small polarons."}}, "run_times": {"this_property": ["r²SCAN+rVV10 single point with band energies, 5 runs (28 atoms, 24 k-points): from 10 s (bands at 36 k-points) to 59 s (bands at 320 k-points) on 16 vCPUs, summing to 2.6 min.", "BoltzTraP2, band interpolation and Boltzmann transport (28 atoms, 14 bands, 263 irreducible k-points): 6 s on 4 vCPUs (AMD EPYC).", "Together these used 42 vCPU-minutes."]}}